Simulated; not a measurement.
{"property": "capture of carriers at a defect's level", "host": "monoclinic HfO₂", "formula": "HfO2", "space_group": "P2_1/c", "defect": "Si on a site of Hf next to W on a site of Hf", "symbol": "Si_Hf–W_Hf", "level": "(-1/-2)", "method": "Every value is calculated by DFT, and not measured, in our plane-wave PAW DFT code. Each is under its method's name: the screened hybrid HSE06; DD-r²SCAN, which is r²SCAN with a share of 1/ε∞ = 0.22 of unscreened exact exchange; the middle-range hybrid HISS; or plain r²SCAN, whose gap is too narrow. The cell has 144 sites, on r²SCAN's lattice, with one mean-value k-point and smooth cutoffs centred on 510 eV (HSE06 and HISS) and 540 eV (DD-r²SCAN and r²SCAN). Each charge's start came from a search of many sites, shapes and spins in r²SCAN and HSE06, on an earlier build. HSE06 relaxed those starts. To find two states that a downhill path joins, one charge's structure is then given the other charge and relaxed. Each method relaxed both states at those spins, and followed each along the line through the minima, with closed shells kept unpolarised. Lower electronic states were searched for at both minima's structures, and not at the other points. The points take a looser SCF tolerance than the default, which moved a test's energy by under 0.2 meV. Where the carrier leaves its orbital on the defect, the difference of the two curves is extended as a straight line. Levels have Kumagai and Oba's correction (Phys. Rev. B 89, 195205), and count from that method's own band edges. The ions beyond the cell are added, as a second vibration that a point charge displaces, to the relaxation energies, Huang–Rhys factors, light, barriers and cross-sections. Cross-sections follow Alkauskas, Yan and Van de Walle (Phys. Rev. B 90, 075202), on each method's anharmonic curves. All take HSE06's electron–phonon coupling with the bands within 26 meV of the edge, uncorrected for the cell's charge, and a point charge's Sommerfeld factor at HSE06's harmonic mean mass. That analysis is by our own code. There is no spin–orbit coupling, dispersion term, vibrational entropy or narrowing of the gap by vibrations.", "lab_check": {"result": "This kind missed most of the marks that were set before it was compared with measurements. Only its levels passed. The figures are HSE06's, mostly for Si, Ge and GaN, and no gate oxide or silicon nitride was checked.", "levels": "Passed in HSE06 and DD-r²SCAN, and missed in the other two. 55 of 57 were found, and missed by 0.13 eV on average (10% of the gap), and by up to 0.67. DD-r²SCAN's missed by 0.13, HISS's by 0.18 and r²SCAN's by 0.28. Differences within a host missed by 0.14 eV, which is 90% of their mean size, though those over 0.2 eV had the right sign in 93% of pairs. The only three in oxides (Ga₂O₃ and ZnO) were all about 0.4 eV too shallow (34 to 71% of their depth). HSE06's gaps of GaN and AlN are 8% too narrow, and the other hybrids' 5 to 16% too wide. Oxides' gaps may be further off.", "relaxation_energies": "Missed. 20 were too large by 0.17 eV on average (53% of the measured mean), as an offset and not a factor, and the other hybrids' were larger still. In GaN about 0.07 eV of that comes from how the measured ones are defined. Changes within a host were good to 28%, and those over 0.1 eV had the right sign in 96% of pairs. Ten phonon energies were 37% too low, largely as they leave out the ions beyond the cell.", "light": "Missed. All 16 energies were too low, by 0.45 eV on average (17%; DD-r²SCAN's missed by 12% and HISS's by 11%) and by up to 1.3 in ZnO, though changes over 0.2 eV within a host all had the right sign. Ten widths in GaN were within 11% on average, but their order was unreliable.", "cross_sections": "Missed badly. 30 of 44 got a value. The 16 that release under three times their relaxation energy were off by a median factor of 10, and by up to 10⁵. The other 14 were off by a median factor of about 6,000, and by up to 10¹⁰ or more, nearly all too low, as were all 7 at attractive centres.", "barriers": "Missed. The cross-sections' own had a value for only 11, which missed by 0.02 eV on average, or as much as their size. Of the 16 classical barriers on the curves, 8 were under 0.1 eV, and the rest were 0.12 to 2.3 eV. So a high barrier or a small cross-section here doesn't show that the real capture is slow."}, "known_error": "A random sample, of 69 levels of 25 defects, was repeated in HSE06 in a cell about twice as large, at one k-point. In gaps over 2 eV the levels moved by 0.3% of the gap on average, the relaxation energies by 1.5% of their mean and the barriers by 5% of theirs. In narrower gaps those were 1.3%, 7% and 27%, the last mostly in a few cases. Cross-sections typically moved under twofold, but at worst by over 10⁵ (in Ge). By the later, fuller set of those repeats, about one in nine distances between the minima, and one in seven Huang–Rhys factors, moved by 10% or more. Searching 26 crossings in all coordinates changed their barriers by about 20% of their mean, and lowered 5 by over 0.1 eV. In a small cell, VASP's HSE06 repeated 172 sums of the two relaxation energies to 0.3% of their mean in the wider gaps, and to 0.5% in the narrower. In one more it ended in another electronic state, and was 55% higher. A barrier that rests on an extended curve is rough. Searching 61 defects again, with three times the random moves, found a lower state at 7 of their 183 stable charges (4%).", "definitions": "Q is the mass-weighted distance along the straight line from the higher charge's minimum (x = 0) to the lower's (x = 1). A charge's relaxation energy is its energy at the other's structure above its own minimum. Its phonon energy is from the cell's curvature along Q about that minimum, and its Huang–Rhys factor counts the phonons in its relaxation. A barrier on the curves is the least classical energy at which the two states meet, with the carrier at its band's edge. Tunnelling or a crossing off the line can make a real activation energy far lower, and a repulsive centre's field adds to it. Marcus's is (released − λ)²/4λ, for the mean relaxation energy λ, where the two are within twofold. A capture is inverted if it releases more than the final charge's relaxation energy. Light's energies are vertical ones, between the level and that band's edge. They're given where they lie in the gap and both charges keep the carrier on the defect, and don't show that it glows. A width is at half height, for a Gaussian. It takes one vibration along the line for all those in the cell, and so is narrower than they would give wherever soft and stiff ones both take part. A cross-section is for direct capture by many phonons alone, into one final structure, and is the coefficient over √(3kT/m), with the density-of-states mass. It leaves out capture through excited or hydrogen-like states, other vibrations, Auger capture and light, so a real one can be far larger. The carrier is taken to be in its band, though many oxides trap holes by themselves. A host's atom between the sites, with an empty site beside it, has sometimes just swung aside by about 1 Å, with its bonds whole. A small v is a vacancy.", "notes_with_values_in_HSE06_unless_they_name_another_method": ["In this host HSE06 traps a hole with no defect, about 0.11 eV from its band's edge. So a defect binds one only by as much as its level is deeper than that.", "Some of these results are doubtful; see the notes after them."], "band_gap_eV": {"HSE06": 5.72, "DD-r²SCAN": 6.58, "HISS": 6.58, "r²SCAN": 4.59}, "level_above_valence_band_eV": {"HSE06": 5.03, "DD-r²SCAN": 5.69, "HISS": 5.84, "r²SCAN": 4.35}, "distance_between_the_minima_u½Å": {"HSE06": 1.88, "DD-r²SCAN": 1.9, "HISS": 1.92, "r²SCAN": 1.78}, "longest_move_of_an_atom_Å": {"HSE06": 0.13, "DD-r²SCAN": 0.13, "HISS": 0.13, "r²SCAN": 0.12}, "part_of_each_relaxation_energy_from_ions_beyond_the_cell_eV": 0.28, "states": [{"charge": -1, "net_spin_μB": 1, "structure_in_HSE06": "One W lies on a 7-fold site of Hf, with 7 O at 2.03 to 2.18 Å. One Si lies 0.60 Å from a 7-fold site of Hf, with 3 O at 1.67 to 1.70 Å. Those two atoms are 4.20 Å apart.", "relaxation_energy_eV": {"HSE06": 1.17, "DD-r²SCAN": 1.26, "HISS": 1.33, "r²SCAN": 1.02}, "phonon_energy_meV": {"HSE06": 48, "DD-r²SCAN": 49, "HISS": 50, "r²SCAN": 46}, "Huang_Rhys_factor": {"HSE06": 22.0, "DD-r²SCAN": 23.0, "HISS": 24.0, "r²SCAN": 19.0}}, {"charge": -2, "net_spin_μB": 2, "structure_in_HSE06": "One W lies on a 7-fold site of Hf, with 7 O at 2.03 to 2.16 Å. One Si lies 0.48 Å from a 7-fold site of Hf, with 3 O at 1.76 to 1.83 Å. Those two atoms are 4.15 Å apart.", "relaxation_energy_eV": {"HSE06": 1.0, "DD-r²SCAN": 1.06, "HISS": 1.16, "r²SCAN": 0.78}, "phonon_energy_meV": {"HSE06": 43, "DD-r²SCAN": 44, "HISS": 46, "r²SCAN": 40}, "Huang_Rhys_factor": {"HSE06": 20.0, "DD-r²SCAN": 21.0, "HISS": 23.0, "r²SCAN": 16.0}}], "electron_capture": {"reaction": "Si_Hf–W_Hf(-1) + e⁻ → Si_Hf–W_Hf(-2)", "centre": "repulsive", "energy_released_eV": {"HSE06": 0.69, "DD-r²SCAN": 0.89, "HISS": 0.74, "r²SCAN": 0.23}, "barrier_on_the_curves_eV": {"HSE06": 0.03, "DD-r²SCAN": 0.01, "HISS": 0.05}, "Marcus's_barrier_eV": {"HSE06": 0.04, "DD-r²SCAN": 0.02, "HISS": 0.05, "r²SCAN": 0.12}, "absorbed_light_that_frees_the_carrier_eV": {"HSE06": 1.87, "DD-r²SCAN": 2.14, "HISS": 2.07, "r²SCAN": 1.26}, "direct_multiphonon_cross_section_at_300_K_cm²": {"HSE06": 9.6e-17, "DD-r²SCAN": 1.9e-16, "HISS": 5.2e-17, "r²SCAN": 2.8e-18}, "its_range_among_the_hybrids_in_decades": 0.6, "in_HSE06": {"coupling_eV_per_u½Å": 0.054, "coupling_taken_at": "Si_Hf–W_Hf(-2)", "Sommerfeld_factor_at_300_K": 0.009, "coefficient_at_300_K_cm³_per_s": 8.9e-10, "cross_section_cm²": {"150 K": 2.3e-17, "450 K": 1.8e-16}, "its_activation_energy_near_300_K_eV": 0.04}}, "hole_capture": {"reaction": "Si_Hf–W_Hf(-2) + h⁺ → Si_Hf–W_Hf(-1)", "centre": "attractive", "energy_released_eV": {"HSE06": 5.03, "DD-r²SCAN": 5.69, "HISS": 5.84, "r²SCAN": 4.35}, "barrier_rests_on_an_extended_curve_in": "HSE06, DD-r²SCAN, HISS and r²SCAN", "barrier_on_the_curves_eV": {"HSE06": "over 2.5", "DD-r²SCAN": "over 2.5", "HISS": "over 2.5", "r²SCAN": "over 2.5"}, "Marcus's_barrier_eV": {"HSE06": "over 2.5", "DD-r²SCAN": "over 2.5", "HISS": "over 2.5", "r²SCAN": "over 2.5"}, "emitted_light_eV": {"HSE06": 3.85, "DD-r²SCAN": 4.44, "HISS": 4.51, "r²SCAN": 3.33}, "its_width_at_0_K_eV": {"HSE06": 0.58, "DD-r²SCAN": 0.62, "HISS": 0.64, "r²SCAN": 0.54}, "doubts_on_the_cross_section": "In HSE06 the capture releases over three times its relaxation energy, where one vibration gives far too little, and other routes usually take over. An attractive centre often captures much faster through its hydrogen-like states.", "direct_multiphonon_cross_section_at_300_K_cm²": {"HSE06": "under 1e-24", "DD-r²SCAN": "under 1e-24", "HISS": "under 1e-24", "r²SCAN": "under 1e-24"}, "in_HSE06": {"coupling_eV_per_u½Å": 0.012, "coupling_taken_at": "Si_Hf–W_Hf(-1)", "Sommerfeld_factor_at_300_K": 30.0}}, "agreement_between_methods": {"the_level_lies": {"in the gap's upper half": "HSE06, DD-r²SCAN, HISS and r²SCAN"}, "the_lower_barrier_on_the_curves_is": {"the electron's": "HSE06, DD-r²SCAN, HISS and r²SCAN"}, "the_electron's_capture_is": {"not inverted": "HSE06, DD-r²SCAN, HISS and r²SCAN"}, "the_hole's_capture_is": {"inverted": "HSE06, DD-r²SCAN, HISS and r²SCAN"}, "range_of_λ_among_the_hybrids_as_percent_of_its_mean": 14}, "atoms_in_HSE06": {"orbital_that_takes_the_carrier": "By Löwdin's projections at x = 0.5 and one k-point, which can make like atoms differ, it has 62% on Si1 (mostly s), and 2% on the half of the atoms that is furthest from the defect.", "bonds_and_near_distances_that_change_most_Å_from_-1_to_-2": ["O3–Si1 1.698 → 1.827", "O2–Si1 1.671 → 1.778", "O1–Si1 1.668 → 1.764", "Hf1–O2 2.185 → 2.112", "Hf3–O1 2.116 → 2.049", "Hf2–O3 2.130 → 2.078"], "columns": "atom | place at x = 0, in Å from the defect's middle | move to x = 1, in Å | moments at x = 0 and 1, in μB | Bader charges likewise", "nearest_atoms": ["W1 | 0.09 1.58 1.38 | 0.00 0.01 0.01 | 1.51 1.51 | 2.49 2.49", "Si1 | -0.09 -1.58 -1.38 | 0.10 0.03 0.07 | -0.55 0.01 | 2.50 1.84", "O1 | -0.72 -2.86 -0.51 | -0.04 -0.05 0.01 | -0.06 0.00 | -1.55 -1.51", "O2 | -1.30 -0.43 -1.46 | -0.09 -0.04 0.00 | -0.05 0.00 | -1.53 -1.50", "O3 | -0.33 -2.11 -2.97 | -0.03 -0.04 -0.03 | -0.05 0.00 | -1.53 -1.50", "O4 | -1.63 0.52 1.14 | 0.00 0.00 0.01 | 0.04 0.04 | -1.32 -1.32", "O5 | 1.14 0.15 0.33 | 0.06 0.07 0.07 | 0.01 0.07 | -1.32 -1.31", "O6 | -0.68 2.24 -0.43 | 0.01 -0.01 0.00 | 0.03 0.03 | -1.32 -1.33", "O7 | -1.14 3.10 2.12 | -0.01 0.01 0.00 | 0.06 0.06 | -1.33 -1.34", "O8 | 1.61 2.73 0.42 | 0.00 0.02 0.00 | 0.04 0.04 | -1.37 -1.37", "O9 | 0.64 0.13 2.85 | 0.00 0.00 0.02 | 0.04 0.04 | -1.37 -1.37", "O10 | 1.16 2.60 2.98 | -0.01 0.00 0.01 | 0.03 0.03 | -1.38 -1.38", "O11 | 2.16 -2.66 -2.33 | 0.10 -0.06 -0.07 | -0.03 0.00 | -1.38 -1.38", "O12 | 1.65 0.22 -2.47 | 0.08 0.06 -0.04 | -0.03 0.00 | -1.36 -1.36", "Hf1 | -2.06 -0.97 -3.44 | 0.04 -0.02 0.03 | -0.01 0.00 | 2.75 2.75", "Hf2 | 0.95 -3.59 -3.81 | -0.02 0.02 0.01 | -0.01 0.00 | 2.77 2.76", "Hf3 | -2.46 -4.04 -0.78 | 0.01 0.00 0.00 | -0.01 0.00 | 2.76 2.75"]}, "curves_in_HSE06": {"columns": "x | Q in u½Å | the cell's energy in eV above its own minimum, of Si_Hf–W_Hf(-1) | of Si_Hf–W_Hf(-2). Brackets mark a point that the curve leaves out, as one charge's electrons are changing their state there or before it, and a dash one that wasn't obtained.", "points": ["-1.64 | -3.08 | 2.528 | (3.534)", "-1.18 | -2.23 | 1.386 | 2.371", "-0.78 | -1.46 | 0.601 | 1.585", "-0.38 | -0.72 | 0.146 | 1.115", "0.00 | 0.00 | 0.000 | 0.714", "0.25 | 0.47 | 0.060 | 0.418", "0.50 | 0.94 | 0.236 | 0.191", "0.75 | 1.41 | 0.517 | 0.048", "1.00 | 1.88 | 0.889 | 0.000", "1.43 | 2.68 | (1.607) | 0.142", "1.87 | 3.52 | (2.276) | 0.595", "2.35 | 4.41 | – | 1.389", "2.86 | 5.38 | – | 2.584"]}, "host_crystal": {"primitive_cell_Å": ["5.1136 0.0000 -0.0068", "0.0000 5.1816 0.0000", "-0.8647 0.0000 5.2237"], "supercell_matrix": [[-1, 2, -1], [1, 2, 1], [2, -1, -1]], "nearest_image_Å": 12.4, "means_over_directions_in_r²SCAN": {"optical_permittivity": 4.55, "static_permittivity": 17.6, "mean_longitudinal_optical_phonon_meV": 83}, "masses_of_one_band_and_valley_in_HSE06": {"electron": {"density_of_states": 1.6, "harmonic_mean": 1.3}, "hole": {"density_of_states": 3.1, "harmonic_mean": 2.7}}}, "notes_on_the_results": {"notes_with_values_in_HSE06_unless_they_name_another_method": ["Si_Hf–W_Hf(-1) has opposed moments, and may be a broken-symmetry stand-in for its true spin state.", "This Si_Hf–W_Hf(-2) lies 0.13 eV above the lowest that was found at that charge, and so is metastable. The level between the two charges' lowest states is at 4.89 eV from the valence band's edge."]}, "run_times": ["HSE06 relaxation and search for lower electronic states in our DFT code, 4 runs (144 atoms): 31 to 51 s each on one H100.", "HSE06 in our DFT code: both charges' relaxations, the points of both curves, and the searches for lower electronic states (144 atoms): 281 s on one H100.", "HSE06 relaxation of the perfect supercell, and band edges in the primitive cell, in our DFT code (144 atoms): 19 s on one H200.", "HSE06 electron–phonon couplings with the band edges in our DFT code (144 atoms): 210 s on one H100.", "DD-r²SCAN in our DFT code: both charges' relaxations, the points of both curves, and the searches for lower electronic states (144 atoms): 407 s on one H100.", "DD-r²SCAN relaxation of the perfect supercell, and band edges in the primitive cell, in our DFT code (144 atoms): 17 s on one H200.", "HISS in our DFT code: both charges' relaxations, the points of both curves, and the searches for lower electronic states (144 atoms): 355 s on one H100.", "HISS relaxation of the perfect supercell, and band edges in the primitive cell, in our DFT code (144 atoms): 49 s on one H200.", "r²SCAN in our DFT code: both charges' relaxations, the points of both curves, and the searches for lower electronic states (144 atoms): 1,695 s on 32 vCPUs (AMD EPYC 9755).", "r²SCAN relaxation of the perfect supercell, and band edges in the primitive cell, in our DFT code (144 atoms): 20 s on 32 vCPUs (AMD EPYC)."]}